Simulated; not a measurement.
{"formula": "ZrCuAuAl", "space_group": "P6_3mc", "property": "Bader charges", "method": {"name": "r²SCAN, with Bader's analysis of the density", "program": "our DFT code", "known_error": "In our tests on over 100 crystals, our DFT code's and VASP's mean charges of an element differed by 0.01 e in the median, and by about 0.3 e at most, in perchlorates, where our DFT code's match a calculation with all the electrons."}, "notes": ["A Bader charge is not an oxidation state: in a salt it's usually smaller, and in an alloy it also counts how the atoms share the space.", "Our own script averages the atoms' charges, and gives any maximum of the density on a bond between two like atoms of a non-metal or metalloid to those atoms.", "Electrons between the atoms, as in an electride, count as an atom's unless the density has a maximum there.", "The values leave out spin–orbit coupling."], "values": {"mean_charges_e": {"Zr": 1.69, "Cu": -0.9, "Au": -2.13, "Al": 1.34}, "mean_basin_volumes_Å3": {"Zr": 14.3, "Cu": 16.6, "Au": 26.4, "Al": 10.4}}, "structure": {"cell": {"a": 4.319, "c": 8.372}, "sites": [["Zr", "2b", "1/3", "2/3", 0], ["Cu", "2b", "1/3", "2/3", 0.3379], ["Au", "2b", "1/3", "2/3", 0.661], ["Al", "2a", 0, 0, 0.2668]], "relaxed_in": "r²SCAN", "starting_structure": "a calculated one from the Open Quantum Materials Database"}, "ground_state": {"method": "r²SCAN", "program": "our DFT code", "energy_above_hull_meV_per_atom": 23, "magnetic_order": "none"}, "run_times": {"this_property": ["Our DFT code, r²SCAN single point with Bader charges (8 atoms, 864 k-points): 30 s on 4 vCPUs (AMD EPYC)."]}}